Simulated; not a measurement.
{"series": "Ions by the loss of X from NX, in the gas", "what_changes": "the ligand X", "about": "These values are gathered from the members' own records, and the series may have further members that aren't given here. A pair of members is compared in the methods that have both. The methods disagree on it if two put it in opposite orders, each by more than any stated margin, and it's otherwise too close to tell if one is within that margin. Signs are counted likewise. A percentage is null where the mean size is within the margin. Agreement between methods doesn't show that they're right.", "quantities": [{"quantity": "the threshold at 0 K of dissociative attachment, with the electron on what is lost, in eV", "methods_and_checks": ["A threshold is the least energy that an electron has to bring for the parts at rest, with no barrier or resonance calculated, and a negative one means that the step gives out energy. Single points in PySCF, in a triple-zeta basis with diffuse functions (quadruple zeta for CCSD(T)), on ωB97X-D3(BJ) structures, with a shared spin–orbit shift and, unless the value is vertical, zero-point energy. A member may never have been made. Each ion has the lowest form that any start reached. Other isomers weren't searched for, and may lie lower. Thresholds of attachment aren't checked against measurements."], "members": [{"member": "e⁻ + NH → N + H⁻ (X = H)", "ωB97M-V": 2.69, "PBE0-D3(BJ)": 2.89, "r²SCAN-D4": 2.75, "B2GP-PLYP-D3(BJ)": 2.84, "CCSD(T)": 2.61}, {"member": "e⁻ + NMe → N + CH3⁻ (X = Me)", "ωB97M-V": 3.18, "PBE0-D3(BJ)": 3.4, "r²SCAN-D4": 3.27, "B2GP-PLYP-D3(BJ)": 3.11, "CCSD(T)": 2.95}, {"member": "e⁻ + NCl → N + Cl⁻ (X = Cl)", "ωB97M-V": -0.75, "PBE0-D3(BJ)": -0.52, "r²SCAN-D4": -0.55, "B2GP-PLYP-D3(BJ)": -0.86, "CCSD(T)": -0.91}, {"member": "e⁻ + NBr → N + Br⁻ (X = Br)", "ωB97M-V": -1.12, "PBE0-D3(BJ)": -0.9, "r²SCAN-D4": -0.91, "B2GP-PLYP-D3(BJ)": -1.2, "CCSD(T)": -1.24}, {"member": "e⁻ + NI → N + I⁻ (X = I)", "ωB97M-V": -1.37, "PBE0-D3(BJ)": -1.14, "r²SCAN-D4": -1.12, "B2GP-PLYP-D3(BJ)": -1.4, "CCSD(T)": -1.41}, {"member": "e⁻ + N(OH) → N + OH⁻ (X = OH, hydroxo)", "ωB97M-V": 1.44, "PBE0-D3(BJ)": 1.69, "r²SCAN-D4": 1.58, "B2GP-PLYP-D3(BJ)": 1.24, "CCSD(T)": 1.14}], "agreement": {"margin": 0.05, "all methods": {"on_each_member's_sign": {"agree": 6, "disagree": 0}, "on_each_pair's_order": {"agree": 15, "disagree": 0}}, "PBE0-D3(BJ) against ωB97M-V": {"on_each_member's_sign": {"agree": 6, "disagree": 0}, "on_each_pair's_order": {"agree": 15, "disagree": 0}, "mean_difference": 0.225, "mean_absolute_difference_as_percent_of_the_mean_size": 12.8, "mean_absolute_difference_in_changes_between_members_as_percent_of_their_mean_size": 0.8}, "r²SCAN-D4 against ωB97M-V": {"on_each_member's_sign": {"agree": 6, "disagree": 0}, "on_each_pair's_order": {"agree": 15, "disagree": 0}, "mean_difference": 0.158, "mean_absolute_difference_as_percent_of_the_mean_size": 9.0, "mean_absolute_difference_in_changes_between_members_as_percent_of_their_mean_size": 3.8}, "B2GP-PLYP-D3(BJ) against ωB97M-V": {"on_each_member's_sign": {"agree": 6, "disagree": 0}, "on_each_pair's_order": {"agree": 15, "disagree": 0}, "mean_difference": -0.0567, "mean_absolute_difference_as_percent_of_the_mean_size": 6.1, "mean_absolute_difference_in_changes_between_members_as_percent_of_their_mean_size": 5.5}, "CCSD(T) against ωB97M-V": {"on_each_member's_sign": {"agree": 6, "disagree": 0}, "on_each_pair's_order": {"agree": 15, "disagree": 0}, "mean_difference": -0.155, "mean_absolute_difference_as_percent_of_the_mean_size": 8.8, "mean_absolute_difference_in_changes_between_members_as_percent_of_their_mean_size": 4.9}}}, {"quantity": "the threshold at 0 K of dissociative ionisation, in eV", "methods_and_checks": ["A threshold is the least energy that an electron has to bring for the parts at rest, with no barrier or resonance calculated, and a negative one means that the step gives out energy. Single points in PySCF, in a triple-zeta basis with diffuse functions (quadruple zeta for CCSD(T)), on ωB97X-D3(BJ) structures, with a shared spin–orbit shift and, unless the value is vertical, zero-point energy. A member may never have been made. Each ion has the lowest form that any start reached. Other isomers weren't searched for, and may lie lower. The check that follows covers only the members that are marked as within it. On 16 measured thresholds of dissociative ionisation (of halomethanes, three hydrides and three carbonyls), ωB97M-V is off by a mean of 0.25 eV (2.1%), which passes the limit of 3% that was set beforehand, as do its trends."], "members": [{"member": "e⁻ + NH → N⁺ + H + 2 e⁻ (X = H)", "ωB97M-V": 17.98, "PBE0-D3(BJ)": 18.16, "r²SCAN-D4": 18.22, "B2GP-PLYP-D3(BJ)": 17.85, "CCSD(T)": 17.83}, {"member": "e⁻ + NMe → N⁺ + CH3 + 2 e⁻ (X = Me)", "ωB97M-V": 17.76, "PBE0-D3(BJ)": 18.02, "r²SCAN-D4": 17.94, "B2GP-PLYP-D3(BJ)": 17.57, "CCSD(T)": 17.5}, {"member": "e⁻ + NCl → N⁺ + Cl + 2 e⁻ (X = Cl)", "ωB97M-V": 17.36, "PBE0-D3(BJ)": 17.7, "r²SCAN-D4": 17.82, "B2GP-PLYP-D3(BJ)": 17.15, "CCSD(T)": 17.11}, {"member": "e⁻ + NBr → N⁺ + Br + 2 e⁻ (X = Br)", "ωB97M-V": 16.64, "PBE0-D3(BJ)": 17.06, "r²SCAN-D4": 17.22, "B2GP-PLYP-D3(BJ)": 16.54, "CCSD(T)": 16.52}, {"member": "e⁻ + NI → N⁺ + I + 2 e⁻ (X = I)", "ωB97M-V": 16.08, "PBE0-D3(BJ)": 16.53, "r²SCAN-D4": 16.69, "B2GP-PLYP-D3(BJ)": 16.02, "CCSD(T)": 16.03}, {"member": "e⁻ + N(OH) → N⁺ + OH + 2 e⁻ (X = OH, hydroxo)", "ωB97M-V": 17.67, "PBE0-D3(BJ)": 17.96, "r²SCAN-D4": 17.99, "B2GP-PLYP-D3(BJ)": 17.48, "CCSD(T)": 17.42}], "agreement": {"margin": 0.05, "all methods": {"on_each_member's_sign": {"agree": 6, "disagree": 0}, "on_each_pair's_order": {"agree": 14, "disagree": 0, "too_close_to_tell": 1}}, "PBE0-D3(BJ) against ωB97M-V": {"on_each_member's_sign": {"agree": 6, "disagree": 0}, "on_each_pair's_order": {"agree": 15, "disagree": 0}, "mean_difference": 0.323, "mean_absolute_difference_as_percent_of_the_mean_size": 1.9, "mean_absolute_difference_in_changes_between_members_as_percent_of_their_mean_size": 14.3}, "r²SCAN-D4 against ωB97M-V": {"on_each_member's_sign": {"agree": 6, "disagree": 0}, "on_each_pair's_order": {"agree": 14, "disagree": 0, "too_close_to_tell": 1}, "mean_difference": 0.398, "mean_absolute_difference_as_percent_of_the_mean_size": 2.3, "mean_absolute_difference_in_changes_between_members_as_percent_of_their_mean_size": 25.1}, "B2GP-PLYP-D3(BJ) against ωB97M-V": {"on_each_member's_sign": {"agree": 6, "disagree": 0}, "on_each_pair's_order": {"agree": 15, "disagree": 0}, "mean_difference": -0.147, "mean_absolute_difference_as_percent_of_the_mean_size": 0.9, "mean_absolute_difference_in_changes_between_members_as_percent_of_their_mean_size": 8.2}, "CCSD(T) against ωB97M-V": {"on_each_member's_sign": {"agree": 6, "disagree": 0}, "on_each_pair's_order": {"agree": 15, "disagree": 0}, "mean_difference": -0.18, "mean_absolute_difference_as_percent_of_the_mean_size": 1.0, "mean_absolute_difference_in_changes_between_members_as_percent_of_their_mean_size": 11.7}}}]}